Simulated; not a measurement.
{"formula": "La3Ti4O12", "space_group": "Pnma", "property": "band gap", "method": {"name": "HSE06, without phonons or spin–orbit coupling", "program": "dft", "known_error": "We have no test on such magnets, and in our tests on 44 magnetic insulators of 3d metals HSE06 missed the measured gap by 0.7 eV on average."}, "notes": ["The least direct gap is taken within one spin.", "HSE06's band edges were sought on its k-mesh, at points where the ground state's bands lie at or near their edges, and where its own levels pointed to a narrower gap. So a place that symmetry doesn't fix is usually taken from those bands, and is only rough.", "Coordinates of k are in the reciprocal axes of the conventional cell.", "The remaining notes are on the crystal's structure and ground state.", "r²SCAN+U can choose the wrong magnetic order, or give one to a crystal that really has none."], "caution": "The crystal's structure or ground state is in some doubt; see the notes after the results.", "values": {"band_gap_eV": 0.42, "gap_type": "indirect", "valence_top_at": "zone-boundary point k = (0, 0.5, 0.5)", "conduction_bottom_at": "near k = (0, 0, 0.33)", "least_direct_gap_eV": 0.49, "least_direct_gap_at": "near k = (0, 0.43, 0)", "sizes_of_the_largest_moments_within_atomic_spheres_μB": {"Ti": 0.27}}, "structure": {"cell": {"a": 22.127, "b": 7.815, "c": 5.438}, "sites": [["La", "4c", 0.0304, 0.25, 0.0416], ["La", "4c", 0.18, 0.25, 0.5539], ["La", "4c", 0.3033, 0.25, 0.0458], ["Ti", "8d", 0.0651, 0.5126, 0.5441], ["Ti", "8d", 0.1815, 0.5031, 0.045], ["O", "4c", 0.0698, 0.25, 0.4643], ["O", "4c", 0.1939, 0.25, 0.1093], ["O", "4c", 0.3126, 0.25, 0.5021], ["O", "4c", 0.4319, 0.25, 0.1334], ["O", "8d", 0.0103, 0.529, 0.265], ["O", "8d", 0.1137, 0.0537, 0.8422], ["O", "8d", 0.1387, 0.5241, 0.3583], ["O", "8d", 0.2401, 0.027, 0.7679]], "relaxed_in": "r²SCAN+U (U = 1.4 eV on Ti)", "starting_structure": "a guess, made by putting other elements into another crystal's structure, and relaxing or resizing it with learned potentials"}, "ground_state": {"method": "r²SCAN+U", "program": "dft", "energy_above_hull_meV_per_atom": 11, "band_gap_eV": 0.18, "magnetic_order": "ferromagnetic", "kind_of_order_is_decided_in_this_method": false}, "notes_on_the_results": {"notes": ["Both edges belong to the majority spin.", "The remaining notes are on the crystal's structure and ground state.", "The magnetic order is undecided, since the lowest states are too close to rank with confidence.", "The gap depends on the order: in r²SCAN+U and on the same k-points, another state, with opposed spins and no net moment, has a gap that is 0.06 eV wider."]}, "run_times": {"this_property": ["HSE06 single point with band energies, 3 runs (76 atoms, 9 k-points, spin-polarised): from 3.6 min (bands at 1 k-point) to 6.2 min (bands at 3 k-points) on 32 vCPUs (Intel Xeon), summing to 14 min.", "PBEsol+U single point, 2 runs (76 atoms, 6 k-points, spin-polarised): 29 to 97 s each on 4 vCPUs (Intel Xeon).", "PBEsol+U search for the lowest filling of the orbitals (76 atoms, 6 k-points, spin-polarised, light settings): 14 min on 16 vCPUs (Intel Xeon).", "Together these used 11 vCPU-hours."]}}